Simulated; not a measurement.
{"formula": "YSe2", "space_group": "P2_1/c", "property": "surface energy and band edges", "of": {"face": "(1 0 0)", "termination": "half a plane of Se, with Y at 2.27 Å beneath it as cut"}, "method": {"name": "r²SCAN on a slab, with HSE06 for the band edges that are marked so", "program": "dft", "known_error": "In our tests on ten faces, ionisation energies were on average 0.4 eV off in HSE06 and 0.8 in r²SCAN, and up to 1.1 and 1.7 too low (MgO), and seven faces' affinities 0.3 and 0.4 eV off on average, and up to 0.9 and 1.2; the surface energy is untested."}, "notes": ["The cut leaves half of one plane on each side, and a face that ends in a whole plane can have very different values.", "The slab is bare and stoichiometric. A learned potential (PET-OMat) chose its cut and starting positions, from which r²SCAN relaxed it, with its middle held. A reconstruction may have been missed."], "caution": "The crystal's structure or ground state is in some doubt; see the notes after the results.", "values": {"surface_energy_J_per_m2": 0.55, "ionisation_energy_eV": 5.79, "electron_affinity_eV": 5.5, "ionisation_energy_hse06_eV": 5.99, "electron_affinity_hse06_eV": 5.44, "gap_at_face_eV": 0.29, "tensile_surface_stress_averaged_over_directions_N_per_m": 1.2, "outer_atoms_move_out_from_slab_middle_A": {"Se": -0.13}}, "structure": {"cell": {"a": 8.275, "b": 4.084, "c": 8.26, "beta": 90.18}, "sites": [["Y", "4e", 0.2256, 0.221, 0.3733], ["Se", "4e", 0.1299, 0.742, 0.1255], ["Se", "4e", 0.4973, 0.6867, 0.3807]], "relaxed_in": "r²SCAN", "starting_structure": "a calculated one from the Alexandria database", "slab": {"atoms": 36, "thickness_A": 24.8, "surface_cell": {"a": 4.08, "b": 8.26, "gamma": 90.0}}}, "ground_state": {"method": "r²SCAN", "program": "dft", "energy_above_hull_meV_per_atom": 23, "magnetic_order": "none"}, "notes_on_the_results": {"notes": ["The cut breaks 23.7 Y–Se (2.95 to 3.13 Å) bonds per nm², besides 11.9 Se–Se (2.97 Å) contacts, for the two new faces together.", "Another cut of this face gives 0.54 J/m².", "The remaining notes are on the crystal's structure and ground state.", "In r²SCAN, a gap as narrow as this crystal's is often half the real one, or less."]}, "run_times": {"this_property": ["The learned potential PET-OMat, first guess at the structure, which DFT may not use (12 atoms): 12 s on 4 vCPUs (AMD EPYC).", "The learned potential PET-OMat, screening and relaxations of candidate slabs, 3 runs (at most 128 atoms): from 31 s (1 face) to 5.3 min (15 faces) on 16 vCPUs, summing to 6.4 min.", "r²SCAN relaxation in a fixed cell, 8 runs (cell with vacuum): from 15 s (24 atoms, 18 k-points, 6 steps) to 2.0 min (48 atoms, 16 k-points, 14 steps) on 16 vCPUs (AMD EPYC), summing to 5.1 min.", "r²SCAN single point, 8 runs: from 15 s (24 atoms, 28 k-points, cell with vacuum) to 59 s (48 atoms, 30 k-points, cell with vacuum) on 16 vCPUs (AMD EPYC), summing to 3.6 min.", "r²SCAN single point, 5 runs: from 33 s (12 atoms, 140 k-points) to 41 s (24 atoms, 8 k-points, cell with vacuum) on 4 vCPUs (Intel Xeon), summing to 3.1 min.", "r²SCAN single point with band energies, 3 runs (36 atoms, 28 k-points, bands at 26 k-points, cell with vacuum): 47 to 50 s each on 16 vCPUs (AMD EPYC), summing to 2.5 min.", "r²SCAN single point with band energies, 2 runs (12 atoms, 72 k-points, bands at 1 k-point): 25 to 26 s each on 4 vCPUs (Intel Xeon).", "HSE06 single point with band energies (12 atoms, 72 k-points, bands at 3 k-points): 35 s on 16 vCPUs (AMD EPYC).", "HSE06 single point with band energies (12 atoms, 72 k-points, bands at 1 k-point): 38 s on 16 vCPUs (AMD EPYC).", "HSE06 single point, 3 runs (24 atoms, 8 k-points, cell with vacuum): 48 to 56 s each on 16 vCPUs (AMD EPYC), summing to 2.6 min.", "Together these used 6.0 vCPU-hours.", "These runs were for 4 cuts of its faces together."]}}